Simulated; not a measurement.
{"material": "GaN with Mg on 8.33% of the cation sites and O on 8.33% of the anion sites, stress-free", "series": ["Wurtzites with 4 Mg on cation sites and 4 O on anion sites, in a cell of 48 formula units, stress-free: the host changes", "GaN with n Mg on cation sites and n O on anion sites, in a cell of 48 formula units, stress-free: the number n changes", "GaN with 4 X on cation sites and 4 O on anion sites, in a cell of 48 formula units, stress-free: the element X changes"], "method": "Plane-wave PAW DFT in our DFT code, with static nuclei, in a neutral periodic cell of 48 formula units, Ga44Mg4N44O4. Structures were searched with the learned potential PET-MAD, which also proposed the steps, and relaxed on r²SCAN+rVV10's forces at the k-point (¼, ¼, ¼). Values in r²SCAN, PBEsol and LDA are each relaxed again in that functional, on its own lattice, and HSE06's are single points on the r²SCAN+rVV10 structures. Energies, gaps and charges are taken on four k-points that include Γ, after a search for lower electronic states, which also tries spin in the main method, and in the others if the gap is narrow. A gap is between the last filled and the first empty level there, a defect's included. The smooth cutoff is centred at 570 eV, or 510 eV in HSE06. The cell's size and c/a are free, and it keeps its hexagonal shape. The cations are in one fixed quasi-random arrangement. Coordinations are Hoppe's effective ones, with their weighted bond lengths. The dopants' and vacancies' sites aren't searched again in the reversed state, so it can differ in energy. Uniform reversal is a climbing elastic band on which the columns of atoms along c are held in step. The atoms are otherwise free. A barrier is its top over the starting state. That top wasn't tested for a second unstable direction, so a lower way may lie beside it. The polarisation is half the charge that a reversal moves along c, by Berry phases. Those phases, and the images' and the reversed state's energies, are at (¼, ¼, ¼). The steepest slope is the field along c at which the band's own path would run downhill throughout. Nothing is relaxed in a field, so it only estimates the intrinsic coercive field. Real films switch by nuclei and moving walls, at lower fields. The free path holds no atoms, and its barrier depends on the cell's size. It was searched with PET-MAD, on which its way between the saddles rests. The other methods have only the saddle that is highest in the main one.", "known_errors": ["The checks against measurements give mean differences, for r²SCAN+rVV10 unless another method is named. Our marks were set beforehand. A value's is in brackets, and changes between compositions or stresses have to be within 50% of their size, with 80% going the right way.", "The polarisation, against the remanent one of AlScN, AlBN, AlYN, AlGdN, GaScN and ZnMgO films: 7% off on 15 values (mark 10%); the changes are 37% off; 6 of 6 go the right way. This met our marks.", "The steepest slope of a uniform reversal's energy against its polarisation, in stress-free cells, against alloy films' coercive fields: 4.0 times as large on 9 values (mark 50%). This missed our marks. In clamped AlScN it's 6 times. Films switch by nuclei and moving walls.", "That slope's relative changes, against those of coercive fields: the changes are 39% off; 12 of 14 go the right way. This met our marks.", "Barriers have no measured values. Other dopants weren't checked, nor the effects of vacancies.", "VASP's r²SCAN+rVV10 differs by 1% on 6 barriers (of 228 meV per formula unit on average).", "In undoped crystals, on 24 barriers (of 409 meV per formula unit on average), the differences from the RPA are 3% for r²SCAN+rVV10, 4% for r²SCAN, 8% for PBEsol, 4% for LDA and 2% for HSE06.", "The free path is searched twice, the second time harder, and the lower sound one is kept. ", "Our DFT code warns that the Berry phases' mesh is coarse, but 2×2×4 k-points changed 7 polarisations by 0.2% at most.", "Another quasi-random arrangement of the dopants changed 12 uniform barriers by 4% on average, and 19 meV per formula unit at most."], "starting_state": {"r²SCAN+rVV10": {"a_A": 3.188, "c_A": 5.179, "c_over_a": 1.624, "mean_u": 0.3778, "least_and_most_buckling_of_a_column_A": [0.57, 0.67], "volume_per_cation_site_A3": 22.79, "by_element": {"Ga": {"coordination": 4.0, "bond_A": 1.941, "bader_charge_e": 1.67}, "Mg": {"coordination": 4.0, "bond_A": 2.024, "bader_charge_e": 1.71}, "N": {"coordination": 4.0, "bond_A": 1.943, "bader_charge_e": -1.7}, "O": {"coordination": 4.0, "bond_A": 1.998, "bader_charge_e": -1.44}}}, "gap_eV": {"r²SCAN+rVV10": 2.3, "HSE06": 3.19}}, "uniform_reversal": {"by the layered hexagonal structure": {"motion": "Each buckled layer flattens, and buckles the other way.", "barrier_meV_per_formula_unit": {"r²SCAN+rVV10": 412.1, "r²SCAN": 419.1, "PBEsol": 393.9, "LDA": 408.4, "HSE06": 415.7}, "polarisation_uC_per_cm2": {"r²SCAN+rVV10": 128.4, "r²SCAN": 127.8, "PBEsol": 127.9, "LDA": 130.7}, "steepest_slope_as_a_field_there_and_back_MV_per_cm": {"r²SCAN+rVV10": [38.5, 38.2], "r²SCAN": [38.0, 37.8], "PBEsol": [37.1, 36.9], "LDA": [38.7, 38.7]}, "reversed_state's_energy_meV_per_formula_unit": {"r²SCAN+rVV10": 0.2, "r²SCAN": 0.2, "PBEsol": 0.2, "LDA": 0.2}, "r²SCAN+rVV10": {"anions'_mean_travel_against_the_cations_A": 1.266, "effective_charge_of_an_anion_over_that_travel_e": -2.89, "images": {"charge_switched_uC_per_cm2": [0.0, 6.5, 16.7, 33.4, 59.0, 91.9, 129.1, 165.3, 197.6, 222.9, 239.8, 250.2, 256.7], "energy_meV_per_formula_unit": [0.0, 20.9, 76.6, 161.8, 270.1, 370.7, 412.7, 372.1, 272.8, 163.8, 77.5, 21.2, 0.2], "largest_force_left_eV_per_A": 0.05}}, "top": {"r²SCAN+rVV10": {"a_A": 3.322, "c_A": 4.645, "c_over_a": 1.399, "mean_u": 0.5003, "least_and_most_buckling_of_a_column_A": [-0.01, 0.01], "volume_per_cation_site_A3": 22.19, "by_element": {"Ga": {"coordination": 3.6, "bond_A": 1.945, "bader_charge_e": 1.71}, "Mg": {"coordination": 4.3, "bond_A": 2.056, "bader_charge_e": 1.72}, "N": {"coordination": 3.7, "bond_A": 1.953, "bader_charge_e": -1.74}, "O": {"coordination": 3.3, "bond_A": 1.948, "bader_charge_e": -1.46}}}, "gap_eV": {"r²SCAN+rVV10": 1.92, "HSE06": 2.76}}}}, "lowest_free_path_found": {"search": "PET-MAD relaxed 10 paths, towards 1 reversed state. The one that was kept, by its r²SCAN+rVV10 top, began as the route by the layered hexagonal structure, taken by single columns. It has 21 high summits in PET-MAD, of which r²SCAN+rVV10 refined 1.", "barrier_meV_per_formula_unit": {"r²SCAN+rVV10": 108.4, "r²SCAN": 102.3, "PBEsol": 101.2, "LDA": 108.6, "HSE06": 98.7}, "r²SCAN+rVV10": {"barrier_eV_per_cell": 5.2, "barrier_over_the_lowest_uniform_one": 0.26, "columns_at_the_top": {"under a fifth of the way": 8, "on their way": 1, "over four fifths of the way": 15}}, "top": {"r²SCAN+rVV10": {"a_A": 3.202, "c_A": 5.262, "c_over_a": 1.643, "mean_u": 0.5379, "least_and_most_buckling_of_a_column_A": [-0.71, 0.69], "volume_per_cation_site_A3": 23.36, "by_element": {"Ga": {"coordination": 3.9, "bond_A": 1.937, "bader_charge_e": 1.68}, "Mg": {"coordination": 4.0, "bond_A": 2.026, "bader_charge_e": 1.71}, "N": {"coordination": 3.9, "bond_A": 1.939, "bader_charge_e": -1.7}, "O": {"coordination": 4.0, "bond_A": 1.996, "bader_charge_e": -1.45}}}, "gap_eV": {"r²SCAN+rVV10": 2.14, "HSE06": 3.01}}}, "changes": {"from": "GaN, stress-free", "the barrier to uniform reversal by the layered hexagonal structure, in meV per formula unit": {"r²SCAN+rVV10": -78.1, "r²SCAN": -76.3, "PBEsol": -74.2, "LDA": -78.6, "HSE06": -74.0, "methods_agree_on_the_sign": "yes"}, "the barrier on the lowest free path found, in meV per formula unit": {"r²SCAN+rVV10": -17.8, "r²SCAN": -17.7, "PBEsol": -17.3, "LDA": -18.0, "HSE06": -17.7, "methods_agree_on_the_sign": "yes"}, "the polarisation that reverses by the layered hexagonal structure, in μC/cm²": {"r²SCAN+rVV10": -5.8, "r²SCAN": -5.7, "PBEsol": -5.8, "LDA": -5.9, "methods_agree_on_the_sign": "yes"}}, "r²SCAN+rVV10_structure_at_the_top_by_the_layered_hexagonal_structure": {"cell_A": [[9.965, 0.0, 0.0], [0.0, 11.506, 0.0], [0.0, 0.0, 9.291]], "fractional_positions": {"Ga": "0.0028 0.9995 0.9721; 0.1693 0.2513 0.9665; 0.0012 0.1673 0.2150; 0.1657 0.4161 0.2291; 0.9978 0.9996 0.4668; 0.1624 0.2502 0.4723; 0.9996 0.1668 0.7238; 0.1630 0.4163 0.7096; 0.0005 0.4986 0.9701; 0.1687 0.7508 0.9694; 0.0034 0.6647 0.2154; 0.1683 0.9169 0.2294; 0.9957 0.4984 0.4685; 0.1620 0.7497 0.4690; 0.0013 0.6653 0.7228; 0.1658 0.9161 0.7092; 0.3291 0.0025 0.9688; 0.4973 0.2482 0.9572; 0.3330 0.1682 0.2325; 0.5019 0.4132 0.2078; 0.5007 0.2500 0.4817; 0.3324 0.1626 0.7070; 0.3309 0.5016 0.9802; 0.4997 0.7465 0.9790; 0.3319 0.6682 0.2312; 0.4954 0.9191 0.2042; 0.5030 0.7505 0.4593; 0.3337 0.6716 0.7069; 0.5001 0.9152 0.7350; 0.6676 0.0009 0.9727; 0.8325 0.2494 0.9688; 0.6638 0.1680 0.2212; 0.8309 0.4127 0.2188; 0.6702 0.0004 0.4659; 0.8341 0.2485 0.4700; 0.6669 0.1645 0.7178; 0.8321 0.4178 0.7201; 0.6671 0.5012 0.9694; 0.8333 0.7503 0.9576; 0.8347 0.9202 0.2183; 0.6708 0.5014 0.4689; 0.8346 0.7499 0.4810; 0.6664 0.6674 0.7171; 0.8345 0.9192 0.7202", "Mg": "0.3353 0.9984 0.4700; 0.4989 0.4190 0.7309; 0.3349 0.4993 0.4595; 0.6696 0.6668 0.2214", "N": "0.0020 0.0009 0.2161; 0.1661 0.2516 0.2171; 0.9982 0.1645 0.4707; 0.1586 0.4151 0.4779; 0.9990 0.0000 0.7231; 0.1671 0.2491 0.7222; 0.0007 0.1670 0.9684; 0.1686 0.4182 0.9604; 0.9988 0.4977 0.2155; 0.1670 0.7499 0.2171; 0.9964 0.6645 0.4601; 0.1576 0.9134 0.4700; 0.9988 0.5015 0.7236; 0.1638 0.7492 0.7217; 0.9987 0.6675 0.9784; 0.1673 0.9161 0.9690; 0.3329 0.0019 0.2217; 0.4988 0.2503 0.2265; 0.3315 0.1748 0.4699; 0.3343 0.9961 0.7174; 0.4998 0.2437 0.7136; 0.3335 0.1668 0.9699; 0.4980 0.4173 0.9663; 0.3345 0.4997 0.2234; 0.4928 0.7556 0.2242; 0.3333 0.6750 0.4771; 0.5023 0.7514 0.7144; 0.3343 0.6653 0.9603; 0.4998 0.9163 0.9693; 0.6635 0.9992 0.2249; 0.8333 0.2465 0.2169; 0.6673 0.1660 0.4694; 0.8329 0.4136 0.4696; 0.6673 0.9971 0.7141; 0.8326 0.2500 0.7222; 0.6647 0.1659 0.9699; 0.8319 0.4164 0.9695; 0.6652 0.4921 0.2278; 0.6698 0.6691 0.4662; 0.8328 0.9142 0.4592; 0.6721 0.5050 0.7114; 0.8359 0.7525 0.7210; 0.6683 0.6676 0.9723; 0.8325 0.9160 0.9797", "O": "0.5060 0.4160 0.4753; 0.5090 0.9154 0.4704; 0.3275 0.5041 0.7139; 0.8416 0.7541 0.2180"}}, "run_times": ["one route's r²SCAN+rVV10 relaxations and elastic bands in our DFT code, with starts and steps from PET-MAD (96 atoms): 1,428 s on 8 vCPUs (Intel Xeon).", "a search for paths with PET-MAD, and its r²SCAN+rVV10 saddles in our DFT code, 2 runs (96 atoms): 2,851 to 4,247 s each on 16 vCPUs (Intel Xeon).", "r²SCAN+rVV10 single points in our DFT code, with a search for lower electronic states and Bader charges (96 atoms): 1,020 s on 8 vCPUs (Intel Xeon).", "the phases, bands and saddle relaxed again in r²SCAN, in our DFT code, with steps from PET-MAD (96 atoms): 1,917 s on 8 vCPUs (Intel Xeon).", "r²SCAN single points in our DFT code, with a search for lower electronic states (96 atoms): 137 s on 8 vCPUs (AMD EPYC).", "the phases, bands and saddle relaxed again in PBEsol, in our DFT code, with steps from PET-MAD (96 atoms): 364 s on 8 vCPUs (AMD EPYC).", "PBEsol single points in our DFT code, with a search for lower electronic states (96 atoms): 116 s on 8 vCPUs (AMD EPYC).", "the phases, bands and saddle relaxed again in LDA, in our DFT code, with steps from PET-MAD (96 atoms): 490 s on 8 vCPUs (AMD EPYC).", "LDA single points in our DFT code, with a search for lower electronic states (96 atoms): 124 s on 8 vCPUs (AMD EPYC).", "HSE06 single points in our DFT code, with a search for lower electronic states (96 atoms): 60 s on one H100.", "r²SCAN+rVV10 single points in our DFT code, with a search for lower electronic states and Berry phases (96 atoms): 549 s on 8 vCPUs (Intel Xeon).", "r²SCAN single points in our DFT code, with a search for lower electronic states and Berry phases (96 atoms): 163 s on 8 vCPUs (AMD EPYC).", "PBEsol single points in our DFT code, with a search for lower electronic states and Berry phases (96 atoms): 400 s on 8 vCPUs (Intel Xeon).", "LDA single points in our DFT code, with a search for lower electronic states and Berry phases (96 atoms): 221 s on 8 vCPUs (AMD EPYC)."]}